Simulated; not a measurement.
{"formula": "Sr2RhIr2", "space_group": "Immm", "property": "relaxed structure and formation energy", "method": {"name": "r²SCAN", "program": "dft", "known_error": "On alloys and other crystals with few anions or none in our tests, it missed measured formation enthalpies by 0.05 eV per atom and volumes by 1.5% on average. Its competing phases and elements may have used one too. Put on one zero, their energies agreed within 0.13 meV per atom in nine of ten, but about one magnetic run in fifty ended in another state."}, "notes": ["A learned potential took the relaxation's first steps, and DFT finished it. No distortion of lower symmetry was looked for, except any that an order of spins or orbitals brings, so the crystal may be unstable against one.", "The values with spin–orbit coupling rest on a further run, with no atom moved and the spins started along c. All the others leave it out.", "The hull is built from a list of measured and predicted phases of these elements, in the same method. Most of those were relaxed by a learned potential and then loosely by DFT, which in a few left the potential's cell as it was.", "In our tests the cohesive energies of 22 transition metals missed by 0.4 eV per atom on average, and a compound carries its elements' errors in proportion.", "The states at the Fermi level are averaged over about 0.1 eV.", "The formation energy is relative to fcc Sr (ferromagnetic in r²SCAN, unlike the real metal; the moments lower it by about 8 meV per atom), fcc Rh and fcc Ir.", "Our list of phases has no other structure of this formula, so none was compared.", "The magnetic orders were compared without spin–orbit coupling, which is strong on Rh, and can change which is lowest.", "r²SCAN can give a metal moments that are too large, or that the real one lacks, and can choose the wrong order."], "structure": {"cell": {"a": 4.705, "b": 4.959, "c": 9.701}, "sites": [["Sr", "4i", 0, 0, 0.3078], ["Rh", "2b", 0, 0.5, 0.5], ["Ir", "4g", 0, 0.2536, 0]], "relaxed_in": "r²SCAN", "before_relaxation": {"source": "a calculated one from the Alexandria database", "space_group": "Immm", "cell": {"a": 4.749, "b": 5.018, "c": 9.7}, "sites": [["Sr", "4i", 0, 0, 0.3075], ["Rh", "2b", 0, 0.5, 0.5], ["Ir", "4g", 0, 0.2527, 0]]}}, "values": {"formation_energy_eV_per_atom": -0.329, "energy_above_hull_meV_per_atom": 13, "cohesive_energy_eV_per_atom": 4.98, "band_gap_eV": 0.0, "states_at_fermi_level_per_eV_per_atom": 0.46, "unenhanced_sommerfeld_coefficient_mJ_per_K2_per_mol_of_atoms": 1.09, "density_g_per_cm3": 9.72, "volume_Å3_per_atom": 22.64, "magnetic_order": "antiferromagnetic", "kind_of_order_is_decided_in_this_method": true, "net_moment_μB_per_formula_unit": 0.0, "formation_energy_with_spin_orbit_eV_per_atom": -0.321, "band_gap_with_spin_orbit_eV": 0.0, "states_at_fermi_level_with_spin_orbit_per_eV_per_atom": 0.51, "dimensions_of_bonding": 3, "is_polar": false, "nearest_neighbours_Å": {"Ir–Ir": 2.44, "Rh–Ir": 2.67, "Sr–Rh": 3.1}, "neighbours": {"Sr": "4 Rh (2 at 3.10 and 2 at 3.80 Å), 6 Ir at 3.24 Å and 5 Sr (4 at 3.60 and 1 at 3.73 Å)", "Rh": "4 Ir at 2.67 Å and 8 Sr (4 at 3.10 and 4 at 3.80 Å) [distorted icosahedron]", "Ir": "2 Ir at 2.44 and 2.52 Å, 2 Rh at 2.67 Å and 6 Sr at 3.24 Å"}, "lowest_mixture_of_other_formulas": [{"formula": "SrIr", "space_group": "P6_3/mmc", "share_of_atoms": 0.4, "formation_energy_eV_per_atom": -0.361, "structure_is_by_analogy": true}, {"formula": "SrIr2", "space_group": "P4_132", "share_of_atoms": 0.3, "formation_energy_eV_per_atom": -0.379, "structure_is_from": "our own calculations"}, {"formula": "SrRh2", "space_group": "Fd-3m", "share_of_atoms": 0.3, "formation_energy_eV_per_atom": -0.278, "structure_is_from": "the Materials Project"}], "energy_above_that_mixture_meV_per_atom": 13}, "notes_on_the_results": {"notes": ["The relaxed crystal is itself among the listed phases, one from Alexandria."]}, "run_times": {"relaxation_and_ground_state": ["The learned potential PET-MAD, first guess at the structure, which DFT may not use (5 atoms): 16 s on 4 vCPUs (AMD EPYC).", "r²SCAN single point, 8 runs: from 8 s (5 atoms, 300 k-points, light settings) to 47 s (5 atoms, 864 k-points, spin-polarised) on 4 vCPUs (AMD EPYC), summing to 3.0 min.", "r²SCAN single point, 3 runs (spin-polarised): from 8 s (10 atoms, 144 k-points, light settings) to 33 s (20 atoms, 96 k-points, light settings) on 16 vCPUs (AMD EPYC), summing to 60 s.", "r²SCAN relaxation, 4 runs (spin-polarised): from 13 s (5 atoms, 320 k-points, 5 steps) to 33 s (10 atoms, 480 k-points, 4 steps) on 16 vCPUs (AMD EPYC), summing to 81 s.", "r²SCAN single point, 2 runs (10 atoms, 144 k-points, spin-polarised, light settings): 22 to 23 s each on 16 vCPUs (AMD EPYC).", "r²SCAN single point with band energies (10 atoms, 480 k-points, bands at 264 k-points, spin-polarised): 61 s on 16 vCPUs (AMD EPYC).", "r²SCAN single point with density of states (10 atoms, 100 k-points, 800-point k-mesh for the density of states, spin-polarised): 20 s on 16 vCPUs (AMD EPYC).", "r²SCAN+SOC single point with density of states (10 atoms, 100 k-points, 800-point k-mesh for the density of states): 3.4 min on 16 vCPUs (AMD EPYC).", "Together these used 2.3 vCPU-hours."]}}